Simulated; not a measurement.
{"step": "O–H → H on another O, sought towards the channel's middle, in a cell of charge +1", "site": "one of the stack's own O atoms", "place": "2.9 Å into the amorphous SiO₂ from interface 1, amorphous InGaZnO₄ under amorphous SiO₂", "stack": "amorphous SiO₂ on amorphous InGaZnO₄ (model 2)", "series": ["a proton's hop in amorphous SiO₂, towards the channel's middle, in a stack of amorphous SiO₂ on amorphous InGaZnO₄ (model 2), by its depth at interface 1, amorphous InGaZnO₄ under amorphous SiO₂"], "model": "The clean cell has 245 atoms and is 11.0 × 11.0 Å in the plane. It repeats 14 Å of amorphous InGaZnO₄ and 13 Å of amorphous SiO₂, with no vacuum. The periodic stack has 14 Å of amorphous InGaZnO₄ and 13 Å of amorphous SiO₂, with two abrupt interfaces and no hydrogen. Both glasses were melted and quenched together, with walls to keep their cations from mixing, on the learned potential NEP89, and then annealed on the learned potential PET-MAD, while a restraint kept the layers from polarising along the normal. This one was chosen from 8 that r²SCAN relaxed, by their energies, gaps, built-in fields and odd coordinations. r²SCAN aged it by keeping whichever of 280 local disturbances lowered it, and relaxed its atoms and its period at a fixed area. It is one model of many possible local structures.", "method": "Plane-wave PAW DFT in our DFT code, with waves that fade out about a cutoff of 510 eV and end at 561, the one k-point (¼, ¼, ¼) and 0.01 eV of Gaussian smearing. A model of springs sketched routes for this step, with its possible partners and the sides from which they meet. A learned potential followed those, and proposed 4 routes. The meta-GGA r²SCAN took a single point at each one's top, and relaxed the ends of each, with all atoms free in a fixed lattice. It ran a climbing-image nudged elastic band of five inner images on 2 of them, and the one with about the lowest top is given, with a preference for the named bonds and for low ends. That path's top came before one of its bonds broke, so it was run again for the part in which that breaks, which is the part given. The screened hybrid HSE06 then relaxed that route's ends and band again. The values in the double range-separated hybrid HISS are single points on HSE06's structures. A charge's periodic images are removed by this study's own solution of Komsa and Pasquarello's model for layered dielectrics. A band edge is the bulk's in the same functional, lined up by the potential in its layer. Every functional's start, top and end were solved with a search for lower electronic states. This is one step at one site of one model, and another mechanism can be lower. The energies have no vibrations, tunnelling or temperature.", "known_errors": "Against 10 measured activation energies of H₂'s reaction with dangling bonds and of the H's loss, with zero-point terms, HSE06 was 0.35 eV off on average (16% of their size). That missed our marks, but beat predicting no change between like cases. The others' mean misses were: HISS 0.36 eV (17%), r²SCAN 0.39 eV (18%). At the Si and Ge of a channel, its barriers counted from H₂ in the gas were on average 0.33 eV too low (21%), and its energies to free an H atom 0.48 eV too high (18%). Some of the measured barriers count from H₂ dissolved in the oxide, which could move that first error by 0.1 eV (6%) either way. Those are all in Si, SiGe, SiC or SiO₂, and no other material's, passivant's or step's energy was checked. In 162 cases drawn at random, a wider search from another seed found a top over 0.1 eV lower in r²SCAN for 11, by up to 1.05 eV (65% of its barrier). In 124 cases, VASP's r²SCAN barrier on the same structures differed by 0.01 eV on average (0.9%).", "notes": ["This is only the part of a route in which O195–H246 breaks, and its start is a well on that route. "], "conventions": "The reaction energy is the end's less the start's. Each is this route's own local minimum, with the reactants or the products side by side, and their lowest form can lie well under it. Atoms keep their numbers in the clean stack, but for added ones and the site's own H, which follow those, and z runs across the layers. Each near atom is given in one periodic image, so a bond may cross the cell's edge. An IAO charge is an atom's charge in our DFT code's intrinsic atomic orbitals. This thin cell's gap is wider than the bulk's, so it can hold a carrier on atoms that it would leave in a thick layer.", "bonds_in_HSE06": {"broken": ["O195–H246"], "formed": ["O241–H246"]}, "reaction_energy_eV": {"HSE06": -1.17, "HISS": -1.24, "r²SCAN": -1.19}, "agreement_of_the_functionals": {"spread_of_the_barrier": "0.06 eV, or 8% of HSE06's barrier", "all_give_the_reaction_energy_one_sign": true}, "paths": {"HSE06": {"distance_along_it_angstrom": [0.0, 1.36, 2.91, 3.61, 4.57, 5.56, 6.66], "uncorrected_energy_eV": [0.0, 0.24, 0.7, 0.8, -0.88, -1.09, -1.12], "lengths_angstrom": {"O195–H246": [0.98, 0.98, 0.98, 1.13, 2.31, 2.73, 3.18], "O241–H246": [3.09, 2.84, 1.93, 1.38, 0.96, 0.97, 0.98]}}, "r²SCAN": {"distance_along_it_angstrom": [0.0, 1.6, 3.19, 3.98, 5.07, 5.93, 7.06], "uncorrected_energy_eV": [0.0, 0.33, 0.68, 0.79, -0.93, -1.1, -1.14], "lengths_angstrom": {"O195–H246": [0.98, 0.98, 0.98, 1.13, 2.43, 2.75, 3.22], "O241–H246": [3.1, 2.82, 1.98, 1.39, 0.97, 0.97, 0.98]}}}, "hydrogen's_vibrations_in_r²SCAN": {"moving_atoms_with_all_others_held": ["H246"], "harmonic_modes_per_cm": {"start": [482, 1212, 3404], "top": ["629i", 902, 2049], "end": [642, 1071, 3297]}, "zero_point_energy_to_add_eV": {"barrier": {"H": -0.133, "D": -0.094}, "reverse_barrier": {"H": -0.128, "D": -0.09}, "reaction_energy": {"H": -0.005, "D": -0.004}}}, "electrons_in_HSE06": {"gap of amorphous InGaZnO₄, eV": 2.62, "start": {"iao_charges": {"H246": 0.45, "O195": -0.75, "O241": -0.91}}, "top": {"iao_charges": {"H246": 0.42, "O195": -0.83, "O241": -0.89}}, "end": {"iao_charges": {"H246": 0.41, "O195": -0.91, "O241": -0.78}}}, "ends_in_HSE06": {"start": [{"atom": "H246", "bonds_angstrom": {"O195": 0.978}}, {"atom": "O195", "bonds_angstrom": {"H246": 0.978, "Si153": 1.737, "Si144": 1.771}, "bond_angles_degrees": [105.3, 108.3, 134.6]}, {"atom": "O241", "bonds_angstrom": {"Si144": 1.559, "In33": 2.041}, "bond_angles_degrees": [127.3]}], "end": [{"atom": "H246", "bonds_angstrom": {"O241": 0.976}}, {"atom": "O195", "bonds_angstrom": {"Si144": 1.59, "Si153": 1.615}, "bond_angles_degrees": [142.1]}, {"atom": "O241", "bonds_angstrom": {"H246": 0.976, "Si144": 1.679, "In33": 2.209}, "bond_angles_degrees": [106.0, 118.9, 124.8]}]}, "near_atoms_in_HSE06_angstrom": {"start": {"H246": [0.93, 0.76, 1.85], "O195": [0.02, 0.65, 1.52], "O241": [0.14, 0.54, -1.13], "Si144": [-0.05, 1.58, 0.01], "Si153": [-0.55, -0.91, 2.01], "O207": [-1.27, -1.58, 0.76], "O184": [-1.44, 2.35, 0.05], "O243": [1.21, 2.55, 0.26], "O185": [0.83, -1.5, 2.47], "In33": [1.41, 0.66, -2.72], "O180": [-3.44, 0.72, -0.28], "O186": [2.71, -1.28, -1.69], "O210": [2.93, 0.93, 1.18], "Si174": [2.77, 2.1, 0.03], "O182": [-1.56, -0.77, 3.21], "Si151": [-2.93, 1.97, 0.6], "O79": [2.97, 1.68, -1.51], "O118": [-2.72, 1.76, 2.18], "O106": [0.77, -0.98, -3.81], "O113": [-2.46, 0.09, -3.5], "O78": [0.07, 2.1, -3.71], "Zn58": [-3.49, 1.28, -2.29], "Si164": [4.03, -0.12, 1.75], "O237": [3.36, -1.2, 2.71], "Ga17": [-1.54, 1.39, -4.42]}, "top, those over 0.1 Å from the start": {"H246": [0.0, 0.0, 0.0], "O195": [-0.15, 0.38, 1.05], "O241": [0.11, 0.75, -1.15], "Si144": [-0.05, 1.79, 0.08], "O207": [-1.22, -1.84, 0.82], "O184": [-1.44, 2.55, 0.14], "O243": [1.26, 2.64, 0.38], "O180": [-3.32, 0.72, -0.26], "O210": [3.08, 1.02, 1.12], "O182": [-1.59, -0.69, 3.15], "O79": [2.92, 1.78, -1.52]}, "end, those over 0.1 Å from the start": {"H246": [-0.86, 0.23, -1.63], "O195": [-0.24, 0.64, 1.46], "O241": [-0.04, 0.51, -1.18], "Si144": [-0.16, 1.53, 0.15], "O184": [-1.5, 2.39, -0.03], "O243": [1.16, 2.43, 0.09], "O185": [0.8, -1.53, 2.36], "In33": [1.51, 0.66, -2.75], "O210": [3.03, 0.99, 1.11], "O113": [-2.2, 0.06, -3.22]}}, "other_routes_in_r²SCAN": ["Its top lies 0.94 eV over the given one's, and in it O118–H246 also breaks and O195–H246 doesn't change as named."], "run_times": ["r²SCAN relaxation in our DFT code (245 atoms): 64 s on 16 vCPUs (AMD EPYC).", "r²SCAN single point with a search for lower states in our DFT code (245 atoms): 119 s on 16 vCPUs (AMD EPYC).", "sketches of the reaction's routes from a model of springs: 5 s on 2 vCPUs (AMD EPYC).", "searches for saddles and their ends with a learned potential, and not DFT (246 atoms): 29 s on one shared H100.", "r²SCAN single point in our DFT code, 4 runs (246 atoms): 52 to 74 s each on 16 vCPUs (AMD EPYC, Intel Xeon).", "r²SCAN relaxation of a reaction's end in our DFT code, 8 runs (246 atoms): 117 to 495 s each on 16 vCPUs (AMD EPYC, Intel Xeon).", "r²SCAN elastic band in our DFT code, 2 runs (246 atoms): 1,014 to 1,517 s each on 16 vCPUs (AMD EPYC).", "r²SCAN relaxation of a reaction's end in our DFT code, 2 runs (246 atoms): 17 to 20 s each on one H100.", "r²SCAN elastic band in our DFT code (246 atoms): 57 s on one H100.", "r²SCAN single point with a search for lower states in our DFT code, 3 runs (246 atoms): 14 to 21 s each on one H100.", "HSE06 relaxation in our DFT code (245 atoms): 499 s on 16 vCPUs (AMD EPYC).", "HSE06 single point with a search for lower states in our DFT code (245 atoms): 36 s on one H200.", "HSE06 relaxation of a reaction's end in our DFT code, 2 runs (246 atoms): 22 to 33 s each on one H100.", "HSE06 elastic band in our DFT code (246 atoms): 107 s on one H100.", "HSE06 single point with a search for lower states in our DFT code, 3 runs (246 atoms): 39 to 51 s each on one H100.", "HISS single point with a search for lower states in our DFT code, 3 runs (246 atoms): 55 to 60 s each on one H100.", "HISS single point with a search for lower states in our DFT code (245 atoms): 61 s on one H200.", "r²SCAN displacements of hydrogen in our DFT code, 3 runs (246 atoms): 308 to 371 s each on 16 vCPUs (Intel Xeon)."]}